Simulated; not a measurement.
{"material": "amorphous Sm₀.₈Zr₀.₂O₁.₁₆N₀.₂₉ on 4H-SiC", "family": "amorphous insulators on GaN and silicon carbide", "design": {"channel": "4H-SiC", "host": "Sm", "guest": "Zr", "share": 0.2, "nitrogen": 0.2}, "what": "one periodic stack of amorphous Sm₀.₈Zr₀.₂O₁.₁₆N₀.₂₉ and 4H-SiC(0001), with two interfaces", "formula": "Sm28Zr7C120H24N12O50Si120", "method": "Quenched from the melt with the learned potential PET-MAD, and partly relaxed in r²SCAN (our DFT code) with the channel's inner planes held. The barriers use this stack's line-up, HSE06 edges for the channel, and dielectric-dependent PBE0 edges for the vibrating glass. The channel is two mirrored halves, whose backs are capped with hydrogen and face each other across a gap.", "check_against_measurements": {"summary": "Barriers for holes were compared with 18 photoemission values from three groups, mostly of simple oxides on GaN. A change of insulator within one group's values was 0.63 eV off, against 1.03 eV for predicting no change, but among the metal oxides alone it was hardly better than predicting no change. Barriers for electrons failed the same check (1.6 eV off, no better than no change), and oxynitrides, the interface's own dipole and the other properties are unchecked.", "properties": {"barrier for holes": {"bar": "missed, with an error in a change of 0.63 eV, where 0.5 was allowed and predicting no change gives 1.03", "least_change_taken_as_resolved": "0.65 eV"}}, "failed": {"barrier for electrons": "an error in a change of 1.63 eV, against a bar of 0.50 and 1.60 for predicting no change"}}, "known_limit": "Against 12 measured cases on GaN and SiC, ten of this method's conduction edges were within about 0.8 eV, as often high as low. MgO's was about 3 eV too low, and that of an oxide of Al and Ti 1.5 eV too high. So a change in the barrier for electrons between insulators was no better than predicting none. Where our DFT code holds a lanthanide's 4f shell in the core, it uses pslibrary's PAW files with an added f projector. That projector was set by agreement with VASP, so a repeat in VASP isn't wholly independent.", "caveats": ["The learned potential treated Sm as Y. DFT has Sm with its 4f shell in the core, so the edges leave out any 4f levels.", "By our own rule, a cell is partly crystallised if its cations' strongest Bragg peak is over half a perfect crystal's. Glassy ones have 0.15 to 0.4 of it, and some lie between.", "The hybrid's gaps of these glasses can miss those of real films by about 2 eV either way. Silica's is 9.9 eV against a measured 8.9 (Afanas'ev and Stesmans, 2000), and MgO's barriers on GaN are 2.3 eV for holes and 0.1 for electrons, against a measured 1.2 and 2.8 (Supardan and colleagues, 2019)."], "quench_ps": 13.8, "partly_crystallised": false, "strongest_bragg_peak_of_the_cations": 0.447, "barriers_ev": {"electrons": 0.374, "holes": 0.558}, "r2scan_gap_at_one_k_point_ev": 1.655, "largest_force_left_ev_angstrom": 0.372, "structure_from_learned_potential": {"lattice_angstrom": [[9.228, 5.328, 0.0], [-9.228, 5.328, 0.0], [0.0, 0.0, 45.107]], "sites_fractional": [["Si", 0.998, 0.5093, 0.6085], ["Si", 0.1668, 0.842, 0.6092], ["Si", 0.9991, 0.0062, 0.6089], ["Si", 0.1673, 0.3409, 0.6093], ["Si", 0.3296, 0.676, 0.6071], ["Si", 0.3344, 0.1746, 0.608], ["Si", 0.4995, 0.5062, 0.6056], ["Si", 0.661, 0.8368, 0.6092], ["Si", 0.4992, 0.0052, 0.6077], ["Si", 0.6674, 0.3414, 0.6065], ["Si", 0.8332, 0.6746, 0.605], ["Si", 0.8327, 0.1723, 0.6095], ["C", 0.1636, 0.6735, 0.5934], ["C", 0.3337, 0.0064, 0.5939], ["C", 0.1656, 0.1727, 0.5944], ["C", 0.3314, 0.5068, 0.594], ["C", 0.4992, 0.8386, 0.5934], ["C", 0.4998, 0.3391, 0.593], ["C", 0.6645, 0.6737, 0.593], ["C", 0.8304, 0.0033, 0.595], ["C", 0.6671, 0.1722, 0.594], ["C", 0.8327, 0.5062, 0.5925], ["C", 0.0015, 0.842, 0.5934], ["C", 0.9994, 0.3395, 0.595], ["Si", 0.1659, 0.6679, 0.552], ["Si", 0.3331, 0.0007, 0.5522], ["Si", 0.166, 0.1673, 0.5524], ["Si", 0.3329, 0.5008, 0.5519], ["Si", 0.5001, 0.8343, 0.5518], ["Si", 0.4999, 0.3341, 0.5514], ["Si", 0.6658, 0.6679, 0.5514], ["Si", 0.8327, 0.0005, 0.5526], ["Si", 0.6669, 0.1673, 0.5521], ["Si", 0.8337, 0.5008, 0.5513], ["Si", 0.0011, 0.8355, 0.5519], ["Si", 0.9999, 0.3343, 0.5526], ["C", 0.1667, 0.5, 0.5379], ["C", 0.3333, 0.8333, 0.5379], ["C", 0.1667, 1.0, 0.5379], ["C", 0.3333, 0.3333, 0.5379], ["C", 0.5, 0.6667, 0.5379], ["C", 0.5, 0.1667, 0.5379], ["C", 0.6667, 0.5, 0.5379], ["C", 0.8333, 0.8333, 0.5379], ["C", 0.6667, 1.0, 0.5379], ["C", 0.8333, 0.3333, 0.5379], ["C", 0.0, 0.6667, 0.5379], ["C", 0.0, 0.1667, 0.5379], ["Si", 0.1667, 0.5, 0.4959], ["Si", 0.3333, 0.8333, 0.4959], ["Si", 0.1667, 1.0, 0.4959], ["Si", 0.3333, 0.3333, 0.4959], ["Si", 0.5, 0.6667, 0.4959], ["Si", 0.5, 0.1667, 0.4959], ["Si", 0.6667, 0.5, 0.4959], ["Si", 0.8333, 0.8333, 0.4959], ["Si", 0.6667, 1.0, 0.4959], ["Si", 0.8333, 0.3333, 0.4959], ["Si", 0.0, 0.6667, 0.4959], ["Si", 0.0, 0.1667, 0.4959], ["C", 0.1667, 0.6667, 0.4819], ["C", 0.3333, 0.0, 0.4819], ["C", 0.1667, 0.1667, 0.4819], ["C", 0.3333, 0.5, 0.4819], ["C", 0.5, 0.8333, 0.4819], ["C", 0.5, 0.3333, 0.4819], ["C", 0.6667, 0.6667, 0.4819], ["C", 0.8333, 0.0, 0.4819], ["C", 0.6667, 0.1667, 0.4819], ["C", 0.8333, 0.5, 0.4819], ["C", 0.0, 0.8333, 0.4819], ["C", 0.0, 0.3333, 0.4819], ["Si", 0.1667, 0.6667, 0.4401], ["Si", 0.3333, 0.0, 0.4401], ["Si", 0.1667, 0.1667, 0.4401], ["Si", 0.3333, 0.5, 0.4401], ["Si", 0.5, 0.8333, 0.4401], ["Si", 0.5, 0.3333, 0.4401], ["Si", 0.6667, 0.6667, 0.4401], ["Si", 0.8333, 0.0, 0.4401], ["Si", 0.6667, 0.1667, 0.4401], ["Si", 0.8333, 0.5, 0.4401], ["Si", 0.0, 0.8333, 0.4401], ["Si", 0.0, 0.3333, 0.4401], ["C", 1.0, 0.5, 0.4262], ["C", 0.1667, 0.8333, 0.4262], ["C", 0.0, 0.0, 0.4262], ["C", 0.1667, 0.3333, 0.4262], ["C", 0.3333, 0.6667, 0.4262], ["C", 0.3333, 0.1667, 0.4262], ["C", 0.5, 0.5, 0.4262], ["C", 0.6667, 0.8333, 0.4262], ["C", 0.5, 1.0, 0.4262], ["C", 0.6667, 0.3333, 0.4262], ["C", 0.8333, 0.6667, 0.4262], ["C", 0.8333, 0.1667, 0.4262], ["Si", 1.0, 0.5, 0.3843], ["Si", 0.1667, 0.8333, 0.3843], ["Si", 0.0, 0.0, 0.3843], ["Si", 0.1667, 0.3333, 0.3843], ["Si", 0.3333, 0.6667, 0.3843], ["Si", 0.3333, 0.1667, 0.3843], ["Si", 0.5, 0.5, 0.3843], ["Si", 0.6667, 0.8333, 0.3843], ["Si", 0.5, 1.0, 0.3843], ["Si", 0.6667, 0.3333, 0.3843], ["Si", 0.8333, 0.6667, 0.3843], ["Si", 0.8333, 0.1667, 0.3843], ["C", 0.1667, 0.6667, 0.3703], ["C", 0.3333, 0.0, 0.3703], ["C", 0.1667, 0.1667, 0.3703], ["C", 0.3333, 0.5, 0.3703], ["C", 0.5, 0.8333, 0.3703], ["C", 0.5, 0.3333, 0.3703], ["C", 0.6667, 0.6667, 0.3703], ["C", 0.8333, 0.0, 0.3703], ["C", 0.6667, 0.1667, 0.3703], ["C", 0.8333, 0.5, 0.3703], ["C", 0.0, 0.8333, 0.3703], ["C", 0.0, 0.3333, 0.3703], ["H", 0.1667, 0.6667, 0.3466], ["H", 0.3333, 0.0, 0.3466], ["H", 0.1667, 0.1667, 0.3466], ["H", 0.3333, 0.5, 0.3466], ["H", 0.5, 0.8333, 0.3466], ["H", 0.5, 0.3333, 0.3466], ["H", 0.6667, 0.6667, 0.3466], ["H", 0.8333, 0.0, 0.3466], ["H", 0.6667, 0.1667, 0.3466], ["H", 0.8333, 0.5, 0.3466], ["H", 0.0, 0.8333, 0.3466], ["H", 0.0, 0.3333, 0.3466], ["Si", 0.0035, 0.4975, 0.9976], ["Si", 0.1699, 0.8302, 0.9971], ["Si", 0.9981, 0.0017, 0.9986], ["Si", 0.1664, 0.3285, 0.0009], ["Si", 0.3395, 0.6647, 0.9978], ["Si", 0.3311, 0.1624, 0.0007], ["Si", 0.4955, 0.4907, 1.0], ["Si", 0.6722, 0.8308, 0.9981], ["Si", 0.5037, 0.9983, 0.9995], ["Si", 0.6624, 0.3281, 0.9988], ["Si", 0.8311, 0.6637, 0.0072], ["Si", 0.8345, 0.1654, 0.0014], ["C", 0.1694, 0.665, 0.0116], ["C", 0.3324, 0.995, 0.0131], ["C", 0.1648, 0.1616, 0.0145], ["C", 0.3338, 0.4981, 0.0138], ["C", 0.5033, 0.8304, 0.0129], ["C", 0.4988, 0.3286, 0.0143], ["C", 0.6629, 0.6603, 0.0143], ["C", 0.8341, 0.9987, 0.0142], ["C", 0.6676, 0.1664, 0.0141], ["C", 0.8344, 0.4967, 0.0126], ["C", 0.0015, 0.8326, 0.0116], ["C", 0.0007, 0.3334, 0.0141], ["Si", 0.168, 0.6666, 0.0548], ["Si", 0.333, 0.9985, 0.0553], ["Si", 0.166, 0.1659, 0.056], ["Si", 0.3335, 0.5002, 0.0556], ["Si", 0.5005, 0.8327, 0.0551], ["Si", 0.4995, 0.3322, 0.0559], ["Si", 0.6651, 0.6656, 0.0565], ["Si", 0.8335, 0.0002, 0.0557], ["Si", 0.6663, 0.1663, 0.0558], ["Si", 0.8335, 0.4986, 0.0561], ["Si", 0.0013, 0.8343, 0.0558], ["Si", 0.0004, 0.3339, 0.0558], ["C", 0.1667, 0.5, 0.0697], ["C", 0.3333, 0.8333, 0.0697], ["C", 0.1667, 1.0, 0.0697], ["C", 0.3333, 0.3333, 0.0697], ["C", 0.5, 0.6667, 0.0697], ["C", 0.5, 0.1667, 0.0697], ["C", 0.6667, 0.5, 0.0697], ["C", 0.8333, 0.8333, 0.0697], ["C", 0.6667, 1.0, 0.0697], ["C", 0.8333, 0.3333, 0.0697], ["C", 0.0, 0.6667, 0.0697], ["C", 0.0, 0.1667, 0.0697], ["Si", 0.1667, 0.5, 0.1116], ["Si", 0.3333, 0.8333, 0.1116], ["Si", 0.1667, 1.0, 0.1116], ["Si", 0.3333, 0.3333, 0.1116], ["Si", 0.5, 0.6667, 0.1116], ["Si", 0.5, 0.1667, 0.1116], ["Si", 0.6667, 0.5, 0.1116], ["Si", 0.8333, 0.8333, 0.1116], ["Si", 0.6667, 1.0, 0.1116], ["Si", 0.8333, 0.3333, 0.1116], ["Si", 0.0, 0.6667, 0.1116], ["Si", 0.0, 0.1667, 0.1116], ["C", 0.1667, 0.6667, 0.1256], ["C", 0.3333, 0.0, 0.1256], ["C", 0.1667, 0.1667, 0.1256], ["C", 0.3333, 0.5, 0.1256], ["C", 0.5, 0.8333, 0.1256], ["C", 0.5, 0.3333, 0.1256], ["C", 0.6667, 0.6667, 0.1256], ["C", 0.8333, 0.0, 0.1256], ["C", 0.6667, 0.1667, 0.1256], ["C", 0.8333, 0.5, 0.1256], ["C", 0.0, 0.8333, 0.1256], ["C", 0.0, 0.3333, 0.1256], ["Si", 0.1667, 0.6667, 0.1675], ["Si", 0.3333, 0.0, 0.1675], ["Si", 0.1667, 0.1667, 0.1675], ["Si", 0.3333, 0.5, 0.1675], ["Si", 0.5, 0.8333, 0.1675], ["Si", 0.5, 0.3333, 0.1675], ["Si", 0.6667, 0.6667, 0.1675], ["Si", 0.8333, 0.0, 0.1675], ["Si", 0.6667, 0.1667, 0.1675], ["Si", 0.8333, 0.5, 0.1675], ["Si", 0.0, 0.8333, 0.1675], ["Si", 0.0, 0.3333, 0.1675], ["C", 1.0, 0.5, 0.1813], ["C", 0.1667, 0.8333, 0.1813], ["C", 0.0, 0.0, 0.1813], ["C", 0.1667, 0.3333, 0.1813], ["C", 0.3333, 0.6667, 0.1813], ["C", 0.3333, 0.1667, 0.1813], ["C", 0.5, 0.5, 0.1813], ["C", 0.6667, 0.8333, 0.1813], ["C", 0.5, 1.0, 0.1813], ["C", 0.6667, 0.3333, 0.1813], ["C", 0.8333, 0.6667, 0.1813], ["C", 0.8333, 0.1667, 0.1813], ["Si", 1.0, 0.5, 0.2233], ["Si", 0.1667, 0.8333, 0.2233], ["Si", 0.0, 0.0, 0.2233], ["Si", 0.1667, 0.3333, 0.2233], ["Si", 0.3333, 0.6667, 0.2233], ["Si", 0.3333, 0.1667, 0.2233], ["Si", 0.5, 0.5, 0.2233], ["Si", 0.6667, 0.8333, 0.2233], ["Si", 0.5, 1.0, 0.2233], ["Si", 0.6667, 0.3333, 0.2233], ["Si", 0.8333, 0.6667, 0.2233], ["Si", 0.8333, 0.1667, 0.2233], ["C", 0.1667, 0.6667, 0.2373], ["C", 0.3333, 0.0, 0.2373], ["C", 0.1667, 0.1667, 0.2373], ["C", 0.3333, 0.5, 0.2373], ["C", 0.5, 0.8333, 0.2373], ["C", 0.5, 0.3333, 0.2373], ["C", 0.6667, 0.6667, 0.2373], ["C", 0.8333, 0.0, 0.2373], ["C", 0.6667, 0.1667, 0.2373], ["C", 0.8333, 0.5, 0.2373], ["C", 0.0, 0.8333, 0.2373], ["C", 0.0, 0.3333, 0.2373], ["H", 0.1667, 0.6667, 0.261], ["H", 0.3333, 0.0, 0.261], ["H", 0.1667, 0.1667, 0.261], ["H", 0.3333, 0.5, 0.261], ["H", 0.5, 0.8333, 0.261], ["H", 0.5, 0.3333, 0.261], ["H", 0.6667, 0.6667, 0.261], ["H", 0.8333, 0.0, 0.261], ["H", 0.6667, 0.1667, 0.261], ["H", 0.8333, 0.5, 0.261], ["H", 0.0, 0.8333, 0.261], ["H", 0.0, 0.3333, 0.261], ["Sm", 0.488, 0.3109, 0.9322], ["Sm", 0.0215, 0.7953, 0.7385], ["O", 0.9945, 0.0096, 0.6456], ["O", 0.9567, 0.9929, 0.7057], ["O", 0.8395, 0.1704, 0.9646], ["O", 0.2707, 0.5672, 0.8055], ["O", 0.8259, 0.681, 0.6403], ["Sm", 0.4059, 0.0631, 0.8603], ["N", 0.6936, 0.8203, 0.9619], ["O", 0.7732, 0.1671, 0.9042], ["O", 0.0157, 0.8195, 0.9092], ["O", 0.6081, 0.5106, 0.9064], ["O", 0.057, 0.3367, 0.8528], ["N", 0.3929, 0.4331, 0.7479], ["N", 0.6351, 0.5456, 0.6908], ["O", 0.3444, 0.1888, 0.6435], ["O", 0.0055, 0.8206, 0.7882], ["O", 0.3226, 0.8884, 0.6945], ["Sm", 0.4486, 0.0199, 0.7364], ["Sm", 0.9721, 0.859, 0.8653], ["O", 0.1676, 0.8284, 0.9597], ["Sm", 0.8463, 0.5999, 0.8007], ["Sm", 0.0619, 0.3608, 0.801], ["O", 0.8769, 0.4085, 0.8063], ["O", 0.6072, 0.4495, 0.8053], ["Sm", 0.2949, 0.6122, 0.7442], ["O", 0.3465, 0.6606, 0.9605], ["Sm", 0.5482, 0.652, 0.9311], ["N", 0.1904, 0.2396, 0.7934], ["O", 0.3845, 0.8451, 0.8573], ["O", 0.4313, 0.8352, 0.763], ["O", 0.8244, 0.6554, 0.8463], ["Zr", 0.1784, 0.2342, 0.8626], ["Sm", 0.3941, 0.873, 0.9282], ["Sm", 0.8205, 0.2906, 0.8633], ["O", 0.5404, 0.716, 0.8388], ["N", 0.1829, 0.05, 0.8501], ["O", 0.8852, 0.4631, 0.9028], ["Sm", 0.1944, 0.0309, 0.7977], ["Sm", 0.4049, 0.4539, 0.7986], ["O", 0.9986, 0.0074, 0.9622], ["N", 0.3626, 0.6383, 0.6971], ["Sm", 0.6598, 0.9198, 0.8653], ["O", 0.8338, 0.1726, 0.6459], ["Sm", 0.3917, 0.4609, 0.6784], ["Zr", 0.8129, 0.3142, 0.9384], ["Zr", 0.1946, 0.2525, 0.7451], ["O", 0.3633, 0.4028, 0.8487], ["Sm", 0.0087, 0.1851, 0.6773], ["Sm", 0.2539, 0.0512, 0.6804], ["Sm", 0.6033, 0.4985, 0.8593], ["O", 0.8737, 0.973, 0.8826], ["Sm", 0.6535, 0.1826, 0.6757], ["N", 0.1021, 0.6367, 0.7322], ["Sm", 0.5884, 0.4012, 0.7324], ["N", 0.9985, 0.4933, 0.9589], ["O", 0.604, 0.2915, 0.8572], ["O", 0.6743, 0.3513, 0.6425], ["O", 0.6472, 0.8281, 0.6461], ["O", 0.1927, 0.6662, 0.9071], ["Sm", 0.1652, 0.0301, 0.9313], ["O", 0.5782, 0.8595, 0.9099], ["Zr", 0.9272, 0.4408, 0.7389], ["N", 0.6723, 0.0836, 0.8329], ["O", 0.3244, 0.6898, 0.6427], ["O", 0.1758, 0.3487, 0.6454], ["Sm", 0.3151, 0.6086, 0.859], ["O", 0.3262, 0.1617, 0.9646], ["O", 0.6112, 0.9949, 0.703], ["O", 0.619, 0.2292, 0.7567], ["O", 0.4038, 0.0432, 0.8075], ["O", 0.9608, 0.725, 0.6913], ["O", 0.2233, 0.0284, 0.7458], ["O", 0.3592, 0.5455, 0.9004], ["O", 0.8184, 0.5595, 0.7519], ["O", 0.1639, 0.3209, 0.9655], ["Sm", 0.4688, 0.8689, 0.8093], ["Sm", 0.6293, 0.2423, 0.8041], ["N", 0.8328, 0.3838, 0.6991], ["O", 0.1704, 0.854, 0.6449], ["O", 0.4872, 0.4771, 0.9638], ["Sm", 0.8127, 0.0011, 0.9323], ["Sm", 0.1451, 0.6707, 0.679], ["Sm", 0.8189, 0.8199, 0.6767], ["O", 0.5098, 0.0007, 0.964], ["O", 0.3779, 0.0654, 0.9092], ["O", 0.1955, 0.2273, 0.9062], ["N", 0.0687, 0.3536, 0.749], ["Sm", 0.1908, 0.4625, 0.932], ["O", 0.4775, 0.1935, 0.7021], ["O", 0.2229, 0.2479, 0.6977], ["N", 0.6615, 0.3283, 0.9608], ["Zr", 0.0226, 0.6474, 0.9255], ["Zr", 0.7975, 0.5247, 0.6724], ["Zr", 0.4775, 0.832, 0.6761], ["O", 0.5072, 0.0038, 0.6438], ["O", 0.9904, 0.526, 0.6441]]}, "structure_after_r2scan": {"lattice_angstrom": [[9.228, 5.328, 0.0], [-9.228, 5.328, 0.0], [0.0, 0.0, 45.107]], "sites_fractional": [["Si", 0.9974, 0.5053, 0.6075], ["Si", 0.1667, 0.8382, 0.609], ["Si", 0.9964, 0.0015, 0.6097], ["Si", 0.162, 0.3343, 0.6098], ["Si", 0.3304, 0.6745, 0.6066], ["Si", 0.3312, 0.1704, 0.6088], ["Si", 0.5003, 0.5034, 0.5987], ["Si", 0.659, 0.8319, 0.6076], ["Si", 0.4989, 0.0012, 0.6071], ["Si", 0.6683, 0.3367, 0.6066], ["Si", 0.8335, 0.6702, 0.6052], ["Si", 0.8315, 0.1694, 0.6085], ["C", 0.164, 0.6705, 0.5932], ["C", 0.3331, 0.0046, 0.5942], ["C", 0.1637, 0.1688, 0.5949], ["C", 0.331, 0.5026, 0.5947], ["C", 0.4981, 0.8354, 0.5924], ["C", 0.499, 0.3349, 0.5933], ["C", 0.6659, 0.6703, 0.592], ["C", 0.8296, 0.9998, 0.5948], ["C", 0.6657, 0.1691, 0.5935], ["C", 0.8313, 0.5024, 0.5924], ["C", 0.0004, 0.8383, 0.5939], ["C", 0.9991, 0.3368, 0.5944], ["Si", 0.1661, 0.668, 0.5519], ["Si", 0.3326, 0.0004, 0.5524], ["Si", 0.165, 0.1659, 0.5527], ["Si", 0.332, 0.4999, 0.5512], ["Si", 0.4998, 0.8344, 0.5514], ["Si", 0.4999, 0.3326, 0.5509], ["Si", 0.6672, 0.6679, 0.5503], ["Si", 0.8327, 0.0001, 0.5526], ["Si", 0.667, 0.167, 0.5519], ["Si", 0.8337, 0.5001, 0.5513], ["Si", 0.0011, 0.8348, 0.5522], ["Si", 0.9996, 0.3334, 0.5525], ["C", 0.1667, 0.5, 0.5379], ["C", 0.3333, 0.8333, 0.5379], ["C", 0.1667, 1.0, 0.5379], ["C", 0.3333, 0.3333, 0.5379], ["C", 0.5, 0.6667, 0.5379], ["C", 0.5, 0.1667, 0.5379], ["C", 0.6667, 0.5, 0.5379], ["C", 0.8333, 0.8333, 0.5379], ["C", 0.6667, 1.0, 0.5379], ["C", 0.8333, 0.3333, 0.5379], ["C", 0.0, 0.6667, 0.5379], ["C", 0.0, 0.1667, 0.5379], ["Si", 0.1667, 0.5, 0.4959], ["Si", 0.3333, 0.8333, 0.4959], ["Si", 0.1667, 1.0, 0.4959], ["Si", 0.3333, 0.3333, 0.4959], ["Si", 0.5, 0.6667, 0.4959], ["Si", 0.5, 0.1667, 0.4959], ["Si", 0.6667, 0.5, 0.4959], ["Si", 0.8333, 0.8333, 0.4959], ["Si", 0.6667, 1.0, 0.4959], ["Si", 0.8333, 0.3333, 0.4959], ["Si", 0.0, 0.6667, 0.4959], ["Si", 0.0, 0.1667, 0.4959], ["C", 0.1667, 0.6667, 0.4819], ["C", 0.3333, 0.0, 0.4819], ["C", 0.1667, 0.1667, 0.4819], ["C", 0.3333, 0.5, 0.4819], ["C", 0.5, 0.8333, 0.4819], ["C", 0.5, 0.3333, 0.4819], ["C", 0.6667, 0.6667, 0.4819], ["C", 0.8333, 0.0, 0.4819], ["C", 0.6667, 0.1667, 0.4819], ["C", 0.8333, 0.5, 0.4819], ["C", 0.0, 0.8333, 0.4819], ["C", 0.0, 0.3333, 0.4819], ["Si", 0.1667, 0.6667, 0.4401], ["Si", 0.3333, 0.0, 0.4401], ["Si", 0.1667, 0.1667, 0.4401], ["Si", 0.3333, 0.5, 0.4401], ["Si", 0.5, 0.8333, 0.4401], ["Si", 0.5, 0.3333, 0.4401], ["Si", 0.6667, 0.6667, 0.4401], ["Si", 0.8333, 0.0, 0.4401], ["Si", 0.6667, 0.1667, 0.4401], ["Si", 0.8333, 0.5, 0.4401], ["Si", 0.0, 0.8333, 0.4401], ["Si", 0.0, 0.3333, 0.4401], ["C", 1.0, 0.5, 0.4262], ["C", 0.1667, 0.8333, 0.4262], ["C", 0.0, 0.0, 0.4262], ["C", 0.1667, 0.3333, 0.4262], ["C", 0.3333, 0.6667, 0.4262], ["C", 0.3333, 0.1667, 0.4262], ["C", 0.5, 0.5, 0.4262], ["C", 0.6667, 0.8333, 0.4262], ["C", 0.5, 1.0, 0.4262], ["C", 0.6667, 0.3333, 0.4262], ["C", 0.8333, 0.6667, 0.4262], ["C", 0.8333, 0.1667, 0.4262], ["Si", 1.0, 0.5, 0.3843], ["Si", 0.1667, 0.8333, 0.3843], ["Si", 0.0, 0.0, 0.3843], ["Si", 0.1667, 0.3333, 0.3843], ["Si", 0.3333, 0.6667, 0.3843], ["Si", 0.3333, 0.1667, 0.3843], ["Si", 0.5, 0.5, 0.3843], ["Si", 0.6667, 0.8333, 0.3843], ["Si", 0.5, 1.0, 0.3843], ["Si", 0.6667, 0.3333, 0.3843], ["Si", 0.8333, 0.6667, 0.3843], ["Si", 0.8333, 0.1667, 0.3843], ["C", 0.1667, 0.6667, 0.3703], ["C", 0.3333, 0.0, 0.3703], ["C", 0.1667, 0.1667, 0.3703], ["C", 0.3333, 0.5, 0.3703], ["C", 0.5, 0.8333, 0.3703], ["C", 0.5, 0.3333, 0.3703], ["C", 0.6667, 0.6667, 0.3703], ["C", 0.8333, 0.0, 0.3703], ["C", 0.6667, 0.1667, 0.3703], ["C", 0.8333, 0.5, 0.3703], ["C", 0.0, 0.8333, 0.3703], ["C", 0.0, 0.3333, 0.3703], ["H", 0.1667, 0.6667, 0.3466], ["H", 0.3333, 0.0, 0.3466], ["H", 0.1667, 0.1667, 0.3466], ["H", 0.3333, 0.5, 0.3466], ["H", 0.5, 0.8333, 0.3466], ["H", 0.5, 0.3333, 0.3466], ["H", 0.6667, 0.6667, 0.3466], ["H", 0.8333, 0.0, 0.3466], ["H", 0.6667, 0.1667, 0.3466], ["H", 0.8333, 0.5, 0.3466], ["H", 0.0, 0.8333, 0.3466], ["H", 0.0, 0.3333, 0.3466], ["Si", 0.005, 0.4974, 0.9994], ["Si", 0.1684, 0.828, 0.999], ["Si", 0.9976, 0.9981, 0.9996], ["Si", 0.1606, 0.3234, 0.0013], ["Si", 0.3358, 0.6644, 0.9995], ["Si", 0.3293, 0.1609, 0.0014], ["Si", 0.4903, 0.4888, 0.9983], ["Si", 0.6661, 0.8365, 0.9971], ["Si", 0.5004, 0.0005, 0.0004], ["Si", 0.6642, 0.3302, 0.9997], ["Si", 0.8316, 0.6629, 0.0074], ["Si", 0.8336, 0.1653, 0.002], ["C", 0.1685, 0.6645, 0.0135], ["C", 0.3304, 0.995, 0.0142], ["C", 0.1636, 0.1599, 0.0152], ["C", 0.3305, 0.4954, 0.0136], ["C", 0.5001, 0.8319, 0.0137], ["C", 0.4978, 0.3298, 0.0139], ["C", 0.6621, 0.6622, 0.0116], ["C", 0.8327, 0.9973, 0.014], ["C", 0.6668, 0.1662, 0.0147], ["C", 0.8347, 0.4973, 0.0138], ["C", 0.0005, 0.831, 0.0132], ["C", 0.999, 0.3316, 0.0152], ["Si", 0.1677, 0.6665, 0.0554], ["Si", 0.3327, 0.9985, 0.0557], ["Si", 0.1656, 0.1654, 0.0561], ["Si", 0.3327, 0.499, 0.0554], ["Si", 0.5002, 0.8334, 0.0553], ["Si", 0.4992, 0.3325, 0.0556], ["Si", 0.6648, 0.6659, 0.0557], ["Si", 0.833, 0.9998, 0.0556], ["Si", 0.6662, 0.1664, 0.0559], ["Si", 0.8338, 0.4989, 0.0564], ["Si", 0.0011, 0.8338, 0.0562], ["Si", 0.0002, 0.3335, 0.0562], ["C", 0.1667, 0.5, 0.0697], ["C", 0.3333, 0.8333, 0.0697], ["C", 0.1667, 1.0, 0.0697], ["C", 0.3333, 0.3333, 0.0697], ["C", 0.5, 0.6667, 0.0697], ["C", 0.5, 0.1667, 0.0697], ["C", 0.6667, 0.5, 0.0697], ["C", 0.8333, 0.8333, 0.0697], ["C", 0.6667, 1.0, 0.0697], ["C", 0.8333, 0.3333, 0.0697], ["C", 0.0, 0.6667, 0.0697], ["C", 0.0, 0.1667, 0.0697], ["Si", 0.1667, 0.5, 0.1116], ["Si", 0.3333, 0.8333, 0.1116], ["Si", 0.1667, 1.0, 0.1116], ["Si", 0.3333, 0.3333, 0.1116], ["Si", 0.5, 0.6667, 0.1116], ["Si", 0.5, 0.1667, 0.1116], ["Si", 0.6667, 0.5, 0.1116], ["Si", 0.8333, 0.8333, 0.1116], ["Si", 0.6667, 1.0, 0.1116], ["Si", 0.8333, 0.3333, 0.1116], ["Si", 0.0, 0.6667, 0.1116], ["Si", 0.0, 0.1667, 0.1116], ["C", 0.1667, 0.6667, 0.1256], ["C", 0.3333, 0.0, 0.1256], ["C", 0.1667, 0.1667, 0.1256], ["C", 0.3333, 0.5, 0.1256], ["C", 0.5, 0.8333, 0.1256], ["C", 0.5, 0.3333, 0.1256], ["C", 0.6667, 0.6667, 0.1256], ["C", 0.8333, 0.0, 0.1256], ["C", 0.6667, 0.1667, 0.1256], ["C", 0.8333, 0.5, 0.1256], ["C", 0.0, 0.8333, 0.1256], ["C", 0.0, 0.3333, 0.1256], ["Si", 0.1667, 0.6667, 0.1675], ["Si", 0.3333, 0.0, 0.1675], ["Si", 0.1667, 0.1667, 0.1675], ["Si", 0.3333, 0.5, 0.1675], ["Si", 0.5, 0.8333, 0.1675], ["Si", 0.5, 0.3333, 0.1675], ["Si", 0.6667, 0.6667, 0.1675], ["Si", 0.8333, 0.0, 0.1675], ["Si", 0.6667, 0.1667, 0.1675], ["Si", 0.8333, 0.5, 0.1675], ["Si", 0.0, 0.8333, 0.1675], ["Si", 0.0, 0.3333, 0.1675], ["C", 1.0, 0.5, 0.1813], ["C", 0.1667, 0.8333, 0.1813], ["C", 0.0, 0.0, 0.1813], ["C", 0.1667, 0.3333, 0.1813], ["C", 0.3333, 0.6667, 0.1813], ["C", 0.3333, 0.1667, 0.1813], ["C", 0.5, 0.5, 0.1813], ["C", 0.6667, 0.8333, 0.1813], ["C", 0.5, 1.0, 0.1813], ["C", 0.6667, 0.3333, 0.1813], ["C", 0.8333, 0.6667, 0.1813], ["C", 0.8333, 0.1667, 0.1813], ["Si", 1.0, 0.5, 0.2233], ["Si", 0.1667, 0.8333, 0.2233], ["Si", 0.0, 0.0, 0.2233], ["Si", 0.1667, 0.3333, 0.2233], ["Si", 0.3333, 0.6667, 0.2233], ["Si", 0.3333, 0.1667, 0.2233], ["Si", 0.5, 0.5, 0.2233], ["Si", 0.6667, 0.8333, 0.2233], ["Si", 0.5, 1.0, 0.2233], ["Si", 0.6667, 0.3333, 0.2233], ["Si", 0.8333, 0.6667, 0.2233], ["Si", 0.8333, 0.1667, 0.2233], ["C", 0.1667, 0.6667, 0.2373], ["C", 0.3333, 0.0, 0.2373], ["C", 0.1667, 0.1667, 0.2373], ["C", 0.3333, 0.5, 0.2373], ["C", 0.5, 0.8333, 0.2373], ["C", 0.5, 0.3333, 0.2373], ["C", 0.6667, 0.6667, 0.2373], ["C", 0.8333, 0.0, 0.2373], ["C", 0.6667, 0.1667, 0.2373], ["C", 0.8333, 0.5, 0.2373], ["C", 0.0, 0.8333, 0.2373], ["C", 0.0, 0.3333, 0.2373], ["H", 0.1667, 0.6667, 0.261], ["H", 0.3333, 0.0, 0.261], ["H", 0.1667, 0.1667, 0.261], ["H", 0.3333, 0.5, 0.261], ["H", 0.5, 0.8333, 0.261], ["H", 0.5, 0.3333, 0.261], ["H", 0.6667, 0.6667, 0.261], ["H", 0.8333, 0.0, 0.261], ["H", 0.6667, 0.1667, 0.261], ["H", 0.8333, 0.5, 0.261], ["H", 0.0, 0.8333, 0.261], ["H", 0.0, 0.3333, 0.261], ["Sm", 0.4899, 0.2775, 0.9305], ["Sm", 0.0123, 0.7834, 0.7386], ["O", 0.9905, 0.0028, 0.6465], ["O", 0.9794, 0.9721, 0.7091], ["O", 0.8402, 0.1723, 0.9656], ["O", 0.2578, 0.5502, 0.8028], ["O", 0.8181, 0.6709, 0.6405], ["Sm", 0.4242, 0.0345, 0.8618], ["N", 0.6663, 0.8421, 0.9598], ["O", 0.7646, 0.1645, 0.9089], ["O", 0.0071, 0.787, 0.9103], ["O", 0.6439, 0.4802, 0.9062], ["O", 0.0676, 0.3301, 0.8562], ["N", 0.3833, 0.4119, 0.7469], ["N", 0.6441, 0.5401, 0.6916], ["O", 0.3435, 0.1906, 0.6444], ["O", 0.0126, 0.8104, 0.7942], ["O", 0.3537, 0.8927, 0.695], ["Sm", 0.4406, 0.0135, 0.7413], ["Sm", 0.0172, 0.8313, 0.8625], ["O", 0.161, 0.8193, 0.9621], ["Sm", 0.8421, 0.5859, 0.8031], ["Sm", 0.051, 0.338, 0.8003], ["O", 0.878, 0.4007, 0.8163], ["O", 0.6007, 0.4232, 0.8058], ["Sm", 0.2946, 0.5946, 0.7428], ["O", 0.3403, 0.6616, 0.963], ["Sm", 0.6098, 0.6477, 0.9281], ["N", 0.1815, 0.222, 0.7925], ["O", 0.3065, 0.7952, 0.8481], ["O", 0.4482, 0.819, 0.7592], ["O", 0.794, 0.6887, 0.8455], ["Zr", 0.1672, 0.2003, 0.8654], ["Sm", 0.4568, 0.86, 0.9302], ["Sm", 0.8263, 0.281, 0.8652], ["O", 0.5189, 0.6814, 0.8347], ["N", 0.2181, 0.0474, 0.8512], ["O", 0.9246, 0.4643, 0.9038], ["Sm", 0.2061, 0.0236, 0.7984], ["Sm", 0.401, 0.443, 0.7984], ["O", 0.9952, 0.9886, 0.9632], ["N", 0.3691, 0.6251, 0.6953], ["Sm", 0.7179, 0.8799, 0.8546], ["O", 0.8317, 0.1722, 0.6443], ["Sm", 0.3879, 0.436, 0.6776], ["Zr", 0.8263, 0.3252, 0.9403], ["Zr", 0.1858, 0.2295, 0.7442], ["O", 0.3453, 0.3801, 0.8492], ["Sm", 0.9856, 0.1742, 0.68], ["Sm", 0.2334, 0.0313, 0.6809], ["Sm", 0.5839, 0.4779, 0.8595], ["O", 0.9554, 0.0022, 0.8774], ["Sm", 0.6467, 0.1649, 0.6768], ["N", 0.099, 0.6226, 0.7325], ["Sm", 0.5905, 0.3975, 0.7333], ["N", 0.0099, 0.494, 0.9613], ["O", 0.6058, 0.2744, 0.858], ["O", 0.6699, 0.3416, 0.6428], ["O", 0.6363, 0.8029, 0.6433], ["O", 0.2314, 0.6633, 0.9077], ["Sm", 0.168, 0.0074, 0.9313], ["O", 0.6418, 0.8541, 0.9006], ["Zr", 0.9199, 0.4195, 0.7374], ["N", 0.6629, 0.0451, 0.8345], ["O", 0.3281, 0.6845, 0.6421], ["O", 0.1664, 0.3419, 0.6459], ["Sm", 0.2936, 0.5787, 0.8596], ["O", 0.3226, 0.1554, 0.9655], ["O", 0.6799, 0.971, 0.6927], ["O", 0.6675, 0.234, 0.7544], ["O", 0.4188, 0.0274, 0.7962], ["O", 0.9655, 0.7142, 0.6902], ["O", 0.2245, 0.0204, 0.7459], ["O", 0.417, 0.5586, 0.8997], ["O", 0.8228, 0.5524, 0.7542], ["O", 0.145, 0.2995, 0.9662], ["Sm", 0.4486, 0.8272, 0.8075], ["Sm", 0.6394, 0.2219, 0.8036], ["N", 0.8488, 0.3751, 0.6963], ["O", 0.1725, 0.8476, 0.6448], ["O", 0.4731, 0.4739, 0.9617], ["Sm", 0.8373, 0.0155, 0.9302], ["Sm", 0.1498, 0.6566, 0.6784], ["Sm", 0.8036, 0.8098, 0.679], ["O", 0.5027, 0.0123, 0.965], ["O", 0.387, 0.0318, 0.9106], ["O", 0.2277, 0.2311, 0.9081], ["N", 0.0517, 0.3238, 0.7471], ["Sm", 0.2337, 0.4578, 0.9326], ["O", 0.476, 0.1892, 0.7049], ["O", 0.2106, 0.2327, 0.6974], ["N", 0.6737, 0.3419, 0.9622], ["Zr", 0.0621, 0.6468, 0.9278], ["Zr", 0.8037, 0.5179, 0.6715], ["Zr", 0.486, 0.8204, 0.6746], ["O", 0.5061, 0.9934, 0.6429], ["O", 0.9873, 0.52, 0.6429]]}, "definitions": "The barrier for holes is the channel's valence edge less the insulator's, and that for electrons is the insulator's conduction edge less the channel's. By our own rule, the glass's valence edge passes over one filled level for every 20 anions, which in oxides usually puts it 0.2 to 0.7 eV under the highest, and with nitrogen can put it further. Its conduction edge passes over up to as many empty levels that are spread over fewer than ten atoms.", "run_times": ["r²SCAN and HSE06 on the channel's crystal in our DFT code (8 atoms): 8 s on 16 vCPUs (Intel Xeon).", "melt, quench and vibrations of the glass with PET-MAD, 6 runs (98 atoms): 1,745 to 1,805 s each on 4 vCPUs (AMD EPYC).", "r²SCAN relaxation of the glass in our DFT code, 6 runs (98 atoms): 233 to 670 s each on 16 vCPUs (Intel Xeon).", "levels of the glass in our DFT code, once with HSE06 and twice with dielectric-dependent PBE0, 6 runs (98 atoms): 422 to 755 s each on 16 vCPUs (Intel Xeon).", "melt and quench of the insulator on the channel with PET-MAD, 10 runs (265 atoms): 437 to 1,484 s each on 16 vCPUs (AMD EPYC, Intel Xeon).", "r²SCAN relaxation of the stack in our DFT code, 10 runs (361 atoms): 215 to 833 s each on 16 vCPUs (Intel Xeon)."]}